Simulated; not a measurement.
{"formula": "Co2MnSn", "space_group": "Fm-3m", "property": "relaxed structure and ground state", "method": {"name": "HSEsol", "program": "dft", "in_general": "The crystal is relaxed with density functional theory in a plane-wave PAW code, using HSEsol, a hybrid of PBEsol with a quarter of exact exchange at short range, with spin. DFT starts from a learned potential's guess (PET-MAD or PET-OMat) where that lies near the starting structure, and from the starting structure too where the guess goes far. A few collinear magnetic orders are tried wherever a moment survives, and the relaxation keeps the starting symmetry unless such an order lowers it. All this is at 0 K, for perfectly ordered crystals, without zero-point energy, spin–orbit coupling, a Hubbard U or long-range dispersion forces. Here r²SCAN relaxes each crystal first and searches its magnetic orders. HSEsol then relaxes it again on a coarser k-mesh, and its energy is corrected to the usual mesh by the change that r²SCAN shows between the two. In HSE06, where we tested it, that leaves an error of about 2 meV per atom in an insulator, and up to 20 in a metal. Where both functionals give a crystal no moments and a gap of over 0.15 eV, and r²SCAN shows that the coarser mesh displaces its structure, that is corrected in the same way.", "caveats": ["In a magnetic alloy or element, HSEsol has several states of the d orbitals, and one of lower symmetry may lie below this one. In our tests in HSE06 one did in four of eight such metals, by 0.04 to 0.21 eV per atom. Opposed spins can themselves lower the symmetry and reach such a state, so the difference between the two orders may be off by as much.", "The hcp Co that was compared keeps the crystal's symmetry. In our tests in HSE06, a state of its d orbitals with lower symmetry lay up to 0.11 eV per atom below that, though still above fcc Co.", "HSEsol keeps HSE06's screening length, which HSE06's authors chose partly by its agreement with 13 solids' measured band gaps."]}, "notes": ["In a magnetic alloy or element, HSEsol has several states of the d orbitals, and one of lower symmetry may lie below this one. In our tests in HSE06 one did in four of eight such metals, by 0.04 to 0.21 eV per atom. Opposed spins can themselves lower the symmetry and reach such a state, so the difference between the two orders may be off by as much.", "HSEsol began from r²SCAN's result, and ran on a coarser k-mesh. Its energy is corrected to the usual mesh by the change that r²SCAN shows between the two, which in a metal leaves it uncertain by 5 to 20 meV per atom.", "The hcp Co that was compared keeps the crystal's symmetry. In our tests in HSE06, a state of its d orbitals with lower symmetry lay up to 0.11 eV per atom below that, though still above fcc Co."], "structure": {"cell": {"a": 6.061}, "sites": [["Co", "8c", 0.25, 0.25, 0.25], ["Mn", "4a", 0, 0, 0], ["Sn", "4b", 0.5, 0.5, 0.5]], "relaxed_in": "HSEsol", "starting_structure": "a measured one from the Crystallography Open Database", "before_relaxation": {"space_group": "Fm-3m", "cell": {"a": 6.01}, "sites": [["Co", "8c", 0.25, 0.25, 0.25], ["Mn", "4a", 0, 0, 0], ["Sn", "4b", 0.5, 0.5, 0.5]]}}, "values": {"volume_Å3_per_atom": 13.92, "density_g_per_cm3": 8.7, "formation_energy_eV_per_atom": -0.165, "band_gap_eV": 0.0, "magnetic_order": "antiferromagnetic", "net_spin_moment_μB_per_formula_unit": 0.0, "largest_atomic_spin_moment_μB": 3.96}, "measured": ["Measured at an unlisted temperature: a = 6.010 Å (Monatshefte für Chemie 107, 977, 1976; COD 1525316). The relaxed volume is 2.6% larger."], "notes_on_the_results": {"notes": ["Relaxed Co₂MnSn: space group Fm-3m, 4 atoms in the primitive cell, 13.92 Å³ per atom, 8.70 g/cm³", "Neighbours: Co has 4 Mn at 2.62 Å, 4 Sn at 2.62 Å and 6 Co at 3.03 Å. Mn has 8 Co at 2.62 Å and 6 Sn at 3.03 Å. Sn has 8 Co at 2.62 Å and 6 Mn at 3.03 Å.", "Formation energy: −0.165 eV per atom, from ferromagnetic fcc Co (space group Fm-3m; HSEsol puts this form 172 meV per atom lower than hcp Co), antiferromagnetic δ-Mn (space group Im-3m, not its usual form) and grey Sn (space group Fd-3m).", "Magnetism: antiferromagnetic, with no net moment. Spins are opposed in 1/4 of the Co–Mn pairs at 2.62 Å and in half of the Co–Co pairs at 3.03 Å. The moments within atomic spheres, whose radii are about 0.4 of each atom's shortest bond and so grow with it, are Co ±1.68, Mn ±3.96 μB. r²SCAN searched the magnetic orders from eight collinear starts, and its best with opposed spins was then relaxed in HSEsol, as were parallel spins. In HSEsol it lies 28 meV per Co or Mn atom below them, give or take 27 on these k-meshes. In r²SCAN itself, the best order with opposed spins lies 103 meV per Co or Mn atom above parallel spins.", "This order strains the crystal by up to 0.5%, which is averaged out in the structure above.", "r²SCAN had relaxed the crystal to 13.17 Å³ per atom.", "Band gap (HSEsol): none, so it is a metal."]}, "run_times": {"this_calculation": ["r²SCAN single point, 13 runs (spin-polarised): from 8 s to 1.8 min (both of those: 8 atoms, 432 k-points, light settings) on 4 vCPUs, summing to 5.5 min.", "r²SCAN single point, 3 runs (spin-polarised): from 10 s (16 atoms, 216 k-points, light settings) to 21 s (16 atoms, 400 k-points) on 16 vCPUs (AMD EPYC), summing to 42 s.", "r²SCAN relaxation (4 atoms, 9×9×9 k-mesh, spin-polarised, 3 steps): 25 s on 4 vCPUs (Intel Xeon).", "r²SCAN relaxation, 4 runs (spin-polarised): from 15 s (8 atoms, 392 k-points, 5 steps) to 1.9 min (16 atoms, 200 k-points, 8 steps) on 16 vCPUs, summing to 3.9 min.", "HSEsol single point, 6 runs (spin-polarised): from 42 s (4 atoms, 8×8×8 k-mesh) to 3.3 min (8 atoms, 256 k-points) on 16 vCPUs, summing to 9.7 min.", "HSEsol relaxation, 2 runs (spin-polarised, 4 steps): 2.2 min (4 atoms, 8×8×8 k-mesh) and 7.3 min (8 atoms, 256 k-points) on 16 vCPUs (AMD EPYC).", "Together these used 6.8 vCPU-hours."]}}